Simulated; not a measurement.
{"formula": "K3AcNp2Se6", "space_group": "C2/m", "property": "Mössbauer parameters", "of": {"nucleus": "237Np"}, "method": {"name": "r²SCAN+rVV10", "program": "dft", "known_error": "In our tests its isomer shifts missed 6 measured ones by 6 mm/s on average, of a range of 92."}, "notes": ["The parameters are for atoms at rest. They are calculated with harder PAW data than usual. Velocities are for the γ ray of 59.54 keV. The coupling is eQVzz, for the ground level's tabulated quadrupole moment Q of +3886 mb (Stone, IAEA, INDC(NDS)-0833, 2021).", "The isomer shift is against NpAl₂, from the density at the nucleus by a straight line that is fitted to the measured shifts of 6 sites. So few sites, of which only one is in a metal, make the known error itself unsure. The one of Np(VI) was missed by 16 mm/s when it was left out of the fit. We haven't compared this nucleus's calculated couplings with measured ones.", "Spin–orbit coupling is left out, which can move the gradients at and beside Np. In our tests it moved some heavy elements' by next to nothing, and Bi's in Bi₂Se₃ by over half.", "The gradients are those of the magnetic state, whose order, uneven filling of the orbitals or slight distortion can give a site a gradient or an asymmetry that the structure's symmetry forbids.", "The remaining notes are on the crystal's structure and ground state.", "A partly filled 5f shell has several states in r²SCAN, and a calculation can end in one that is up to 0.1 eV per atom above the lowest, with another gap and another ranking of the magnetic orders.", "The ground state's moments on neptunium are the spins alone, without the orbital moments that spin–orbit coupling brings. The real moments on neptunium, and their order, may be quite different, or they may vanish.", "r²SCAN puts the filled 5f levels of neptunium too high and the empty ones too low, so the real gap may be much wider than r²SCAN's.", "With spin–orbit coupling a gap in r²SCAN+rVV10 is usually too narrow, so it needn't be nearer the real one than the gap without.", "r²SCAN+rVV10 can choose the wrong magnetic order, or give one to a crystal that really has none."], "values": {"sites": {"Np": {"isomer_shift_mm_per_s": 24, "quadrupole_coupling_mm_per_s": null}}}, "structure": {"cell": {"a": 19.721, "b": 4.384, "c": 9.122, "beta": 106.2}, "sites": [["K", "2a", 0, 0, 0], ["K", "4i", 0.3344, 0, 0.6677], ["Ac", "2c", 0, 0, 0.5], ["Np", "4i", 0.3311, 0, 0.163], ["Se", "4i", 0.1635, 0, 0.6111], ["Se", "4i", 0.1753, 0, 0.0615], ["Se", "4i", 0.4888, 0, 0.2562]], "relaxed_in": "r²SCAN+rVV10", "starting_structure": "a calculated one from the Alexandria database"}, "ground_state": {"method": "r²SCAN+rVV10", "program": "dft", "energy_above_hull_meV_per_atom": 7, "magnetic_order": "ferromagnetic"}, "notes_on_the_results": {"notes": ["At Np the calculation gives a quadrupole coupling eQVzz of +20.52 mm/s, from Vzz = +10.5 at 66° to its shortest bond (to Se) and η = 0.01, with Vzz in 10²¹ V/m².", "No quadrupole coupling is given as a value, since the f shell may be partly filled, and this calculation can't be relied on for which of its orbitals are filled.", "No hyperfine field is given, since at Np it usually comes mostly from the 5f electrons' orbital moment, which needs spin–orbit coupling."]}, "run_times": {"this_property": ["r²SCAN+rVV10 single point with electric field gradients (12 atoms, 120 k-points, spin-polarised, 800 eV cutoff): 13 min on 32 vCPUs (Intel Xeon)."]}}